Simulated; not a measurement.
{"formula": "Sr2Ir4Sn3Sb", "space_group": "P-4m2", "property": "Mössbauer parameters", "of": {"nucleus": "121Sb"}, "method": {"name": "r²SCAN", "program": "dft", "known_error": "In our tests its isomer shifts missed 16 measured ones by 0.5 mm/s on average, and its quadrupole couplings missed 83 measured ones of various elements, three of them Sb's, by 10% in the median."}, "notes": ["The parameters are for atoms at rest. Velocities are for the γ ray of 37.13 keV. The coupling is eQVzz, for the ground level's tabulated quadrupole moment Q of −543 mb (Stone, IAEA, INDC(NDS)-0833, 2021).", "The isomer shift is against InSb, from the density at the nucleus by a straight line that is fitted to the measured shifts of 16 sites. In our tests that line put InSb itself at +0.47 mm/s, and not at zero. How well it ranks similar crystals hasn't been tested.", "Spin–orbit coupling is left out, which can move the gradients at and beside Ir, Sn and Sb. In our tests it moved some heavy elements' by next to nothing, and Bi's in Bi₂Se₃ by over half."], "structure": {"cell": {"a": 4.551, "c": 10.739}, "sites": [["Sr", "2g", 0, 0.5, 0.2442], ["Ir", "1a", 0, 0, 0], ["Ir", "1b", 0.5, 0.5, 0], ["Ir", "2g", 0, 0.5, 0.6256], ["Sn", "1c", 0.5, 0.5, 0.5], ["Sn", "2g", 0, 0.5, 0.8716], ["Sb", "1d", 0, 0, 0.5]], "relaxed_in": "r²SCAN", "starting_structure": "a calculated one from the Alexandria database"}, "values": {"sites": {"Sb": {"isomer_shift_mm_per_s": 1.82, "quadrupole_coupling_mm_per_s": 4.79, "Vzz_1e21_V_per_m2": -10.9, "asymmetry": 0, "Vzz_axis": "along c"}}}, "ground_state": {"method": "r²SCAN", "program": "dft", "energy_above_hull_meV_per_atom": 31, "magnetic_order": "none"}, "notes_on_the_results": {"notes": ["By Löwdin's projections, Sb's valence shell holds 1.49 s and 3.25 p electrons, of which the p orbital along the axis of Vzz holds 1.19 electrons, and the two across it 1.03 each on average. These counts move charge from anions to cations, so they compare only between sites with like neighbours, and to about 0.03 electron. In our tests an imbalance of under 0.2 electron followed the gradient poorly. In a few test crystals an s electron was worth about −19 mm/s of shift, and a p electron +1."]}, "run_times": {"this_property": ["r²SCAN single point with electric field gradients (10 atoms, 1,800 k-points): 30 s on 16 vCPUs (AMD EPYC).", "r²SCAN single point with electric field gradients (10 atoms, 784 k-points): 58 s on 4 vCPUs (AMD EPYC).", "r²SCAN single point (10 atoms, 384 k-points): 39 s on 4 vCPUs (AMD EPYC).", "Together these used 14 vCPU-minutes."]}}